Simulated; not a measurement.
{"title": "The resistivity that dilute N adds to Pd2Al3", "method": "Plane-wave PAW DFT in our DFT code, at 570 eV with a Fermi–Dirac smearing of 0.1 eV. In a small cell of 90 sites, r²SCAN relaxed each defect from one or more shaken starts with no symmetry, and the lowest end was searched for lower electronic and magnetic states in each functional but LAK, which is run without spin, and only where r²SCAN finds no moment. A moment that gains under 0.01 eV is dropped. That form, and up to two within 0.2 eV of it, were then relaxed with their symmetry held in a large cell of 180 sites at the crystal's own lattice, which chose between them. The resistivity is that of a lone defect in the infinite metal, to all orders in the large cell's self-consistent potential (on 3×3×3 k-points), and is averaged over its equivalent sites and orientations. One at.% is one defect for each 100 of the crystal's atoms. Between the sites, a separate search in that small cell began from the host's own relaxed interstitials, with the guest in the place of a neighbouring host atom. Up to five of its lowest new ends were further starts, and were ranked in the large cell too. One is taken if it's lower by about 0.02 eV or more. At the Al site 1a and the Al site 2d, a separate search in that small cell began with the guest in holes beside the empty site, or in the place of an unlike neighbour that had moved onto it. A few of its lowest new ends were further starts, and were ranked in the large cell too. One is taken if it's lower by about 0.02 eV or more. At the Al site 1a and the Al site 2d, a lower form of another sort, with the guest well off that site or a host atom off its own, is given separately, as a pair. Its gain is from the final runs, while the energies of the next lowest ends are the relaxations', so the two can differ. PBEsol, RPBE and LAK take the same structure, scaled to their own volume of the crystal. It's the cold, dilute limit, with no phonons, clusters or Kondo effect, and with no spin–orbit coupling unless that is named.", "our tests": "In our r²SCAN tests on about ten symmetric defects in six good metals, a denser mesh or a smearing of 0.04 eV changed the resistivity by at most 2%, and a cell of half the size by at most 4% (or 5% for one very weak scatterer). On 28 impurities' places, about twice as many fresh starts of the same kinds found nothing lower by more than about 0.01 eV, but other kinds of start often did. The functionals' spread is no bound on the error. Every guest between the sites also had a separate search, which began with it in a host atom's place. That found a lower form for about one in twelve, all in compounds, and their records give that form or tell of it. About half of all the guests between the sites also had a wider search in VASP, which led to a form lower than ours for about 4% of them, so some of the rest probably have one too. Where H, B, C, N, O, F, P, S, Cl or Ar stands for a host atom, it was also searched from farther off that site. That found a lower form or pair at about one site in five, as their records say. Other guests had that search only in a few roomy hosts. About 600 of the searched sites also had a wider search in VASP, which led to a still lower form or pair at about 4% of them, so some of the rest probably have one too.", "lab check": "This method passed its lab check on elemental metals. The main method differed from the measured residual resistivities of 67 solutes and vacancies, in 12 elemental metals, by 30% on average, where our limit for passing is 35%. The 6 vacancies were off by a factor of 1.6 on average (5 too high), and the 12 solutes in cobalt by a factor of 1.6 on average (11 too low). The worst was a magnetic solute, too low by a factor of 4.9 in r²SCAN, but within a quarter in three other functionals. The main method differed from 6 less certain values, among them Ru's only two, by a factor of 2.3 on average. We found no measurement for Rh, Ir or a compound.", "host": {"formula": "Pd2Al3", "structure": "D513", "space group": "P-3m1 (164)", "a, b and c in r²SCAN, Å": [4.218, 4.218, 5.163]}, "defects": [{"defect": "N as an extra atom that has pushed Pd off its site", "the added resistivity in the dilute limit, in µΩ·cm per at.%, as a mean over directions": {"r²SCAN": 33.8, "PBEsol": 32.8, "RPBE": 32.3, "LAK": 34.0}, "the methods' range, as % of their mean": 5, "that resistivity along each axis, in r²SCAN": {"a": 28.0, "c": 45.3}, "that resistivity from the small cell, in r²SCAN": {"relaxed": 33.9}, "the relaxed defect, in r²SCAN": {"nearest atoms' distances from it, Å (and those of their sites in the perfect crystal)": ["1 Al at 1.86 (1.90)", "1 Al at 1.92 (2.00)", "1 Al at 1.93 (2.24)", "1 Al at 1.95 (2.23)"], "largest move of a host atom, Å": 3.11, "its distance from the nearest site, which is Pd's, Å": 1.4, "host atoms that moved over 1 Å": ["Pd by 3.11 Å, to 2.49 Å from the nearest site, which is Al's"], "swelling of the crystal at a fixed number of sites, Å³, from the stress": 1.7, "Bader charge, e": -2.5, "host atoms' median Bader charges, e": {"Pd": -2.71}}, "search": {"starts": 12, "of which ended in this form": 1, "next lowest ends, in r²SCAN": [{"eV higher, in the large cell": 0.21, "nearest atoms": {"Al": 4}, "shortest distance, Å": 1.86}, {"eV higher, in the small cell": 0.66, "nearest atoms": {"Al": 4, "Pd": 1}, "shortest distance, Å": 1.89}, {"eV higher, in the small cell": 0.99, "nearest atoms": {"Al": 2}, "shortest distance, Å": 1.78}]}, "doubts": ["Some of these results are doubtful; see the notes after them."], "notes_on_the_results": {"doubts": ["A host atom has moved 3.11 Å from its site, so the method is less reliable for it."]}}, {"defect": "N beside a vacancy on the Al site 1a", "the added resistivity in the dilute limit, in µΩ·cm per at.%, as a mean over directions": {"r²SCAN": 41.1, "PBEsol": 38.6, "RPBE": 38.6, "LAK": 42.8}, "the methods' range, as % of their mean": 10, "that resistivity along each axis, in r²SCAN": {"a": 33.3, "c": 56.8}, "that resistivity from the small cell, in r²SCAN": {"relaxed": 40.9, "with the host's atoms left on their sites": 39.7}, "the relaxed defect, in r²SCAN": {"nearest atoms' distances from it, Å (and those of their sites in the perfect crystal)": ["1 Al at 1.83 (1.68)", "2 Al at 1.88 (2.13)", "1 Pd at 2.06 (1.71)"], "largest move of a host atom, Å": 0.36, "distance from the site's middle, Å": 2.46, "swelling of the crystal at a fixed number of sites, Å³, from the stress": 4.3, "Bader charge, e": -2.16, "host atoms' median Bader charges, e": {"Pd": -2.7}}, "search": {"starts": 8, "of which ended in this form": 2, "next lowest ends, in r²SCAN": [{"eV higher, in the small cell": 1.47, "nearest atoms": {"Al": 1, "Pd": 3}, "shortest distance, Å": 1.84}]}, "doubts": ["Some of these results are doubtful; see the notes after them."], "notes_on_the_results": {"doubts": ["In r²SCAN it's only metastable, since the same atoms are 0.30 eV lower as a pair: N at a vacancy of Pd, near Pd on the Al site 1a."]}}, {"defect": "N in a hole 2.1 Å from a vacancy on the Al site 2d", "the added resistivity in the dilute limit, in µΩ·cm per at.%, as a mean over directions": {"r²SCAN": 36.9, "PBEsol": 34.9, "RPBE": 34.8, "LAK": 38.3}, "the methods' range, as % of their mean": 10, "that resistivity along each axis, in r²SCAN": {"a": 29.6, "c": 51.7}, "that resistivity from the small cell, in r²SCAN": {"relaxed": 36.7, "with the host's atoms left on their sites": 36.0}, "the relaxed defect, in r²SCAN": {"nearest atoms' distances from it, Å (and those of their sites in the perfect crystal)": ["2 Al at 1.87 (2.12)", "1 Al at 1.93 (2.09)", "1 Pd at 2.10 (1.75)"], "largest move of a host atom, Å": 0.35, "distance from the site's middle, Å": 2.07, "swelling of the crystal at a fixed number of sites, Å³, from the stress": 3.4, "Bader charge, e": -2.1, "host atoms' median Bader charges, e": {"Pd": -2.7}}, "search": {"starts": 8, "of which ended in this form": 1, "next lowest ends, in r²SCAN": [{"eV higher, in the large cell": 0.03, "nearest atoms": {"Al": 3, "Pd": 1}, "shortest distance, Å": 1.82}, {"eV higher, in the small cell": 0.25, "nearest atoms": {"Al": 4, "Pd": 1}, "shortest distance, Å": 1.91}, {"eV higher, in the small cell": 0.66, "nearest atoms": {"Al": 3, "Pd": 1}, "shortest distance, Å": 1.84}]}, "doubts": ["Some of these results are doubtful; see the notes after them."], "notes_on_the_results": {"doubts": ["In r²SCAN it's only metastable, since the same atoms are 0.69 eV lower as a pair: N at a vacancy of Pd, near Pd on the Al site 2d.", "Another form lies within 0.04 eV, and may be the real one."]}}, {"defect": "N bound to a vacancy on the Pd site", "the added resistivity in the dilute limit, in µΩ·cm per at.%, as a mean over directions": {"r²SCAN": 26.8, "PBEsol": 26.4, "RPBE": 26.1, "LAK": 26.9}, "the methods' range, as % of their mean": 3, "that resistivity along each axis, in r²SCAN": {"a": 22.2, "c": 36.1}, "that resistivity from the small cell, in r²SCAN": {"relaxed": 26.8, "with the host's atoms left on their sites": 32.8}, "the relaxed defect, in r²SCAN": {"nearest atoms' distances from it, Å (and those of their sites in the perfect crystal)": ["1 Al at 1.85 (1.82)", "1 Al at 1.95 (2.33)", "2 Al at 1.97 (2.13)"], "largest move of a host atom, Å": 0.39, "distance from the site's middle, Å": 1.3, "swelling of the crystal at a fixed number of sites, Å³, from the stress": -3.2, "Bader charge, e": -2.51, "host atoms' median Bader charges, e": {"Pd": -2.71}}, "search": {"starts": 7, "of which ended in this form": 3, "next lowest ends, in r²SCAN": [{"eV higher, in the large cell": 0.07, "nearest atoms": {"Al": 4}, "shortest distance, Å": 1.83}, {"eV higher, in the small cell": 0.22, "nearest atoms": {"Al": 4}, "shortest distance, Å": 1.87}, {"eV higher, in the small cell": 0.29, "nearest atoms": {"Al": 4}, "shortest distance, Å": 1.86}]}}], "lower pairs": [{"defect": "N at a vacancy of Pd, near Pd on the Al site 1a", "the added resistivity in the dilute limit, in µΩ·cm per at.%, as a mean over directions": {"r²SCAN": 41.8, "PBEsol": 40.2, "RPBE": 39.5, "LAK": 42.7}, "the methods' range, as % of their mean": 8, "its energy less that of N beside a vacancy on the Al site 1a, which has the same atoms, eV": {"r²SCAN": -0.3, "PBEsol": -0.35, "RPBE": -0.19}, "that resistivity along each axis, in r²SCAN": {"a": 33.2, "c": 59.1}, "that resistivity from the small cell, in r²SCAN": {"relaxed": 41.9}, "the relaxed defect, in r²SCAN": {"nearest atoms' distances from it, Å (and those of their sites in the perfect crystal)": ["1 Al at 1.85 (1.82)", "1 Al at 1.95 (2.33)", "1 Al at 1.96 (2.10)", "1 Al at 1.98 (2.17)"], "largest move of a host atom, Å": 2.15, "distance from the site's middle, Å": 3.5, "its distance from the nearest site, which is Pd's, Å": 1.32, "host atoms that moved over 1 Å": ["Pd by 2.15 Å, to 0.54 Å from the nearest site, which is Al's"], "swelling of the crystal at a fixed number of sites, Å³, from the stress": -3.7, "Bader charge, e": -2.47, "host atoms' median Bader charges, e": {"Pd": -2.7}}, "search": {"starts": 9, "of which ended in this form": 1, "next lowest ends, in r²SCAN": [{"eV higher, in the large cell": 0.29, "nearest atoms": {"Al": 3, "Pd": 1}, "shortest distance, Å": 1.83}]}, "doubts": ["Some of these results are doubtful; see the notes after them."], "notes_on_the_results": {"doubts": ["In r²SCAN it lies 0.3 eV above two separate defects, N as an extra atom that has pushed Pd off its site and a vacancy on the Al site 1a, so it's probably only metastable against parting into those."]}}, {"defect": "N at a vacancy of Pd, near Pd on the Al site 2d", "the added resistivity in the dilute limit, in µΩ·cm per at.%, as a mean over directions": {"r²SCAN": 35.4, "PBEsol": 34.7, "RPBE": 34.0, "LAK": 35.8}, "the methods' range, as % of their mean": 5, "its energy less that of N in a hole 2.1 Å from a vacancy on the Al site 2d, which has the same atoms, eV": {"r²SCAN": -0.69, "PBEsol": -0.76, "RPBE": -0.59}, "that resistivity along each axis, in r²SCAN": {"a": 29.2, "c": 48.0}, "that resistivity from the small cell, in r²SCAN": {"relaxed": 36.0}, "the relaxed defect, in r²SCAN": {"nearest atoms' distances from it, Å (and those of their sites in the perfect crystal)": ["1 Al at 1.88 (1.84)", "2 Al at 1.95 (2.12)", "1 Al at 1.95 (2.29)"], "largest move of a host atom, Å": 2.48, "distance from the site's middle, Å": 3.42, "its distance from the nearest site, which is Pd's, Å": 1.37, "host atoms that moved over 1 Å": ["Pd by 2.48 Å, to 0.18 Å from the nearest site, which is Al's"], "swelling of the crystal at a fixed number of sites, Å³, from the stress": -5.2, "Bader charge, e": -2.48, "host atoms' median Bader charges, e": {"Pd": -2.7}}, "search": {"starts": 9, "of which ended in this form": 1, "next lowest ends, in r²SCAN": [{"eV higher, in the large cell": 0.15, "nearest atoms": {"Al": 4}, "shortest distance, Å": 1.85}]}}], "where it sits": {"about": "Each place's energy over the lowest one's, in eV, with any host atom that it replaces returned to the crystal. Vibrations are left out, and this doesn't say how much dissolves. Those of the lower pairs that have a displaced host atom are left out of all this, and can be the lowest near a bound. The energies depend on the host's chemical potentials, and are given at the two outer bounds, where one of its own point defects costs nothing. A compound that forms a second phase first can stop an eV or more short of either. A functional is left out if those defects lack it, or if in it they would form by themselves. A place that is lowest at both bounds is lowest at any composition, and otherwise these don't settle it.", "at the bound that is rich in Pd": {"as an extra atom that has pushed Pd off its site": {"r²SCAN": 0.0, "PBEsol": 0.0, "RPBE": 0.0}, "beside a vacancy on the Al site 1a": {"r²SCAN": 2.06, "PBEsol": 2.29, "RPBE": 1.82}, "in a hole 2.1 Å from a vacancy on the Al site 2d": {"r²SCAN": 2.06, "PBEsol": 2.2, "RPBE": 1.81}, "bound to a vacancy on the Pd site": {"r²SCAN": 0.36, "PBEsol": 0.34, "RPBE": 0.31}}, "at the bound that is rich in Al": {"as an extra atom that has pushed Pd off its site": {"r²SCAN": 0.7, "PBEsol": 0.57, "RPBE": 0.56}, "beside a vacancy on the Al site 1a": {"r²SCAN": 3.46, "PBEsol": 3.46, "RPBE": 2.96}, "in a hole 2.1 Å from a vacancy on the Al site 2d": {"r²SCAN": 3.47, "PBEsol": 3.38, "RPBE": 2.96}, "bound to a vacancy on the Pd site": {"r²SCAN": 0.0, "PBEsol": 0.0, "RPBE": 0.0}}, "halfway between those": {"as an extra atom that has pushed Pd off its site": {"r²SCAN": 0.17, "PBEsol": 0.12, "RPBE": 0.12}, "beside a vacancy on the Al site 1a": {"r²SCAN": 2.58, "PBEsol": 2.71, "RPBE": 2.23}, "in a hole 2.1 Å from a vacancy on the Al site 2d": {"r²SCAN": 2.59, "PBEsol": 2.62, "RPBE": 2.22}, "bound to a vacancy on the Pd site": {"r²SCAN": 0.0, "PBEsol": 0.0, "RPBE": 0.0}}}, "series": ["The resistivity of N between the sites in conductors for wiring", "The resistivity of foreign atoms between the sites of Pd2Al3", "The resistivity of N in place of an atom in conductors for wiring", "The resistivity of foreign atoms on the Al site 1a of Pd2Al3", "The resistivity of foreign atoms on the Al site 2d of Pd2Al3", "The resistivity of foreign atoms on the Pd site of Pd2Al3", "The resistivity of N paired with a vacancy or a displaced atom in conductors for wiring"], "structures, in r²SCAN": {"crystal": {"primitive vectors, Å": [[4.218, 0.0, 0.0], [-2.109, 3.6529, 0.0], [0.0, 0.0, 5.1626]], "atoms, Å": ["Al 0 0 0", "Al 0 2.4353 3.3336", "Al 2.109 1.2176 1.829", "Pd 0 2.4353 0.8108", "Pd 2.109 1.2176 4.3517"], "supercell, in primitive vectors": [[0, 0, -3], [4, 2, -1], [-2, -4, -1]]}, "N as an extra atom that has pushed Pd off its site": {"place in the crystal, Å": [-2.224, 2.254, 3.417], "nearest atoms, from there": ["N 0 0 0", "Al 0.073 -0.932 -1.613", "Al -1.899 0.259 -0.093", "Al 0.066 1.146 1.557", "Al 1.941 0.196 -0.054", "Pd -2.058 0.21 2.61", "Pd -2.034 0.19 -2.647", "Pd 2.281 -2.283 -0.908", "Pd 2.247 0.211 2.587", "Pd -2.012 2.627 0.955", "Pd 2.255 0.156 -2.62", "Al -1.958 -2.219 1.905", "Pd 2.2 2.584 0.945", "Al 2.139 -2.202 1.831", "Al 0.106 -3.593 -0.039", "Al 0.109 -1.005 3.51", "Al -2.019 2.641 -1.592", "Al 0.114 1.412 -3.443", "Al 2.24 2.602 -1.583", "Al 0.108 3.825 -0.078", "Pd 0.125 -3.409 -2.538", "Pd -4.02 -1.035 0.921", "Pd 0.104 -3.47 2.554", "Pd 0.105 -1.017 -4.236", "Pd 4.264 -1.053 0.912", "Al -4.08 -1.028 -1.587", "Al -2.003 -2.243 -3.415"]}, "N beside a vacancy on the Al site 1a": {"place in the crystal, Å": [0.0, 0.0, 0.0], "nearest atoms, from there": ["N -1.132 0.653 -2.089", "Pd -0.001 2.417 0.815", "Pd -2.093 -1.208 0.815", "Pd 2.098 -1.211 0.805", "Pd 2.188 1.215 -0.816", "Pd 0.042 -2.502 -0.816", "Pd -2.329 1.344 -0.557", "Al 0.046 2.095 -1.837", "Al -1.792 -1.087 -1.837", "Al 2.057 -1.187 -1.81", "Al 2.068 1.189 1.796", "Al 0.004 -2.385 1.796", "Al -2.102 1.214 1.894", "Al 2.1 -1.212 3.321", "Al 0.001 2.423 3.333", "Al -2.098 -1.212 3.333", "Al 2.093 3.611 -0.005", "Al -2.08 -3.618 -0.005", "Al 2.17 1.212 -3.355", "Al 0.035 -2.485 -3.355", "Al 2.122 -3.652 0.019", "Al 4.224 -0.012 0.019", "Al -4.26 0.003 0.101", "Al -2.132 3.688 0.101", "Al -2.136 1.233 -3.506", "Pd -0.025 4.823 -0.828", "Pd -4.189 -2.389 -0.828"]}, "N in a hole 2.1 Å from a vacancy on the Al site 2d": {"place of the site that lost its atom, Å": [0.0, 2.435, 3.334], "nearest atoms, from there": ["N -1.231 0.711 -1.501", "Pd -0.013 0.007 2.62", "Al -2.036 -0.969 -1.379", "Al -0.179 2.248 -1.379", "Pd 2.141 -1.236 0.997", "Pd 0.228 -0.131 -2.752", "Pd -2.203 -1.266 1.089", "Pd -0.005 2.541 1.089", "Al 2.156 -1.245 -1.512", "Al 2.054 1.201 1.73", "Al -0.013 -2.379 1.73", "Al -2.078 1.2 1.712", "Al -2.103 1.214 -3.145", "Al 2.067 3.622 -0.002", "Al -2.103 -3.601 -0.002", "Al 2.109 -3.648 -0.01", "Al 4.214 -0.003 -0.01", "Al 2.165 1.215 -3.411", "Al 0.031 -2.482 -3.411", "Al -4.274 -0.007 0.012", "Al -2.131 3.705 0.012", "Al 2.088 -1.205 3.629", "Al -2.102 -1.207 3.666", "Al -0.005 2.424 3.666", "Pd -2.112 -1.211 -4.131", "Pd -0.007 2.435 -4.131", "Pd -4.29 -0.016 -2.528", "Pd -2.131 3.723 -2.528"]}, "N bound to a vacancy on the Pd site": {"place in the crystal, Å": [0.0, 2.435, 0.811], "nearest atoms, from there": ["N -0.778 0.449 0.944", "Al -1.84 1.063 -0.578", "Al -2.035 -1.059 1.038", "Al -0.1 2.292 1.038", "Al -0.025 0.014 -2.579", "Al 2.072 1.197 -0.968", "Al -0.001 -2.392 -0.968", "Al -0.066 0.038 2.606", "Al 2.25 -1.299 0.996", "Pd 2.102 -1.214 -1.601", "Pd -2.142 -1.24 -1.655", "Pd 0.003 2.475 -1.655", "Pd 2.069 3.568 0.019", "Pd -2.056 -3.575 0.019", "Pd -4.18 0.005 -0.011", "Pd -2.094 3.617 -0.011", "Pd 2.088 -3.639 -0.007", "Pd 4.196 0.012 -0.007", "Pd 2.053 -1.185 3.465", "Pd -2.13 -1.241 3.581", "Pd 0.01 2.465 3.581", "Al 2.093 -1.209 -4.135", "Al -2.093 -1.216 -4.153", "Al 0.006 2.42 -4.153", "Al 2.084 3.63 2.523", "Al -2.101 -3.62 2.523"]}, "N at a vacancy of Pd, near Pd on the Al site 1a": {"place of the site that lost its atom, Å": [0.0, 0.0, 0.0], "nearest atoms, from there": ["Pd 0.262 0.172 -0.438", "Pd -2.06 -1.175 0.811", "Pd 0.034 -2.497 -0.833", "Pd -0.032 2.515 0.857", "Pd 2.15 -1.304 0.862", "Pd -2.196 1.267 -0.816", "Al 2.041 1.161 1.716", "Al -1.987 -1.156 -1.796", "Al -0.11 2.405 -1.764", "Al 2.136 -1.024 -1.815", "Al 0.008 -2.395 1.808", "Al -2.075 1.225 1.818", "N 2.921 0.791 -1.766", "Al 3.957 0.148 -0.243", "Al -2.092 -1.205 3.331", "Al 0.035 -2.439 -3.334", "Al 2.108 -1.208 3.342", "Al 0.009 2.44 3.342", "Al -2.146 1.225 -3.336", "Al 2.098 3.609 0.176", "Al -2.077 -3.626 -0.003", "Al -4.214 0.004 0.017", "Al 2.181 1.185 -3.42", "Al 2.125 -3.676 -0.014", "Al -2.136 3.679 0.022", "Pd -4.185 -2.418 -0.818", "Pd 0.055 2.406 -4.274", "Pd 4.237 2.449 0.841", "Al 4.165 2.299 -1.85", "Pd 4.251 2.464 -4.397"]}, "N at a vacancy of Pd, near Pd on the Al site 2d": {"place of the site that lost its atom, Å": [0.0, 2.435, 3.334], "nearest atoms, from there": ["Pd -0.153 -0.088 0", "Pd -0.019 -0.011 -2.682", "Al 1.95 -1.148 -1.445", "Al -0.019 2.262 -1.445", "Pd 2.16 -1.26 1.065", "Pd -0.011 2.501 1.065", "Pd 0.032 0.019 2.727", "Al -2.017 -1.165 -1.474", "Al -0.085 -2.296 1.753", "Al -2.031 1.075 1.753", "Al 2.069 1.194 1.728", "N -2.959 -1.708 0.056", "Al 2.107 1.216 -3.352", "Al -0.005 -2.451 -3.374", "Al -2.126 1.221 -3.374", "Al -4.168 -0.181 -0.033", "Al -2.241 -3.519 -0.033", "Al 2.079 3.646 0", "Al 4.197 -0.022 0", "Al 2.111 -3.636 0.003", "Al -2.093 3.647 0.003", "Al -2.107 -1.217 3.601", "Al 2.11 -1.211 3.681", "Al 0.006 2.433 3.681", "Pd 2.125 -1.23 -4.15", "Pd -0.003 2.455 -4.15", "Pd -2.148 -1.24 -4.156", "Al -3.969 -2.292 1.614", "Pd -4.227 0.024 -2.555", "Pd -2.093 -3.673 -2.555", "Pd -4.224 0.025 2.659", "Pd -2.091 -3.67 2.659"]}}, "run_times": ["r²SCAN relaxation of the perfect crystal in our DFT code (5 atoms): 21 s on 8 vCPUs (AMD EPYC).", "r²SCAN relaxations from several starts, without symmetry, in our DFT code, 9 runs (90 to 91 atoms): 602 to 5,161 s each on 16 vCPUs (AMD EPYC, Intel Xeon, Intel Xeon Platinum 8488C).", "r²SCAN relaxation in our DFT code, 10 runs (180 to 181 atoms): 228 to 939 s each on 16 vCPUs (AMD EPYC, AMD EPYC 9755, Intel Xeon, Intel Xeon 6975P-C).", "r²SCAN search for lower electronic states in our DFT code, 6 runs (90 to 91 atoms): 372 to 886 s each on 16 vCPUs (AMD EPYC, AMD EPYC 9755, Intel Xeon).", "PBEsol stresses of the perfect crystal, for its volume, in our DFT code (5 atoms): 26 s on 8 vCPUs (AMD EPYC).", "PBEsol search for lower electronic states in our DFT code, 6 runs (90 to 91 atoms): 199 to 466 s each on 16 vCPUs (AMD EPYC, AMD EPYC 9755, Intel Xeon 6975P-C).", "RPBE stresses of the perfect crystal, for its volume, in our DFT code (5 atoms): 28 s on 8 vCPUs (AMD EPYC).", "RPBE search for lower electronic states in our DFT code, 6 runs (90 to 91 atoms): 174 to 473 s each on 16 vCPUs (AMD EPYC, Intel Xeon, Intel Xeon 6975P-C).", "r²SCAN residual resistivity in our DFT code, 15 runs (90 to 181 atoms): 132 to 826 s each on 16 vCPUs (AMD EPYC, AMD EPYC 9755, Intel Xeon, Intel Xeon 6975P-C, Intel Xeon Platinum 8488C).", "PBEsol residual resistivity in our DFT code, 6 runs (180 to 181 atoms): 230 to 610 s each on 16 vCPUs (AMD EPYC, AMD EPYC 9755, Intel Xeon).", "RPBE residual resistivity in our DFT code, 6 runs (180 to 181 atoms): 255 to 998 s each on 16 vCPUs (AMD EPYC, AMD EPYC 9755, Intel Xeon).", "LAK stresses of the perfect crystal, for its volume, in our DFT code (5 atoms): 34 s on 8 vCPUs (Intel Xeon).", "LAK residual resistivity in our DFT code, in which at least one calculation stopped for want of memory, 6 runs: 196 to 609 s each on 16 vCPUs (AMD EPYC, AMD EPYC 9755, Intel Xeon 6975P-C).", "LAK residual resistivity in our DFT code, 6 runs (180 to 181 atoms): 25 to 33 s each on one H100.", "r²SCAN single point on the perfect supercell in our DFT code, 2 runs (90 to 180 atoms): 27 to 42 s each on 16 vCPUs (AMD EPYC).", "PBEsol single point on the perfect supercell in our DFT code (180 atoms): 31 s on 16 vCPUs (AMD EPYC).", "RPBE single point on the perfect supercell in our DFT code (180 atoms): 48 s on 16 vCPUs (AMD EPYC).", "r²SCAN stresses of the perfect crystal, for its volume, in our DFT code (5 atoms): 53 s on 8 vCPUs (Intel Xeon)."]}